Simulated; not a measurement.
{"material": "amorphous Ge₃₉Ba₃₇Si₂₄ oxide", "nominal_atomic_percent": {"Ba": 14.07, "Ge": 14.83, "O": 61.98, "Si": 9.13}, "how_its_cells_were_made": "The learned potential PET-MAD-S 1.6 cooled 6 melts of about 100 atoms (starting temperature 3700 to 4300 K) at 81 to 95 K/ps, with its pressure corrected to DFT's, to 45% of their starting temperature, and then to 300 K in a few ps. VASP, in r²SCAN+rVV10 without spin, then relaxed each glass's atoms and volume at 0 K. Springs kept the hot anions from pairing. So fast a quench leaves more disorder than a real glass has, and the composition may really crystallise or unmix.", "cell": "Number 2 of 6. One cell's values scatter about the glass's.", "atoms_in_the_cell": {"Ba": 14, "Ge": 15, "O": 62, "Si": 9}, "structure": {"method": "A learned potential's quench, last relaxed in r²SCAN+rVV10 by our DFT code.", "cubic_cell_side_angstrom": 11.6, "positions_angstrom": {"Ba": [[2.58, 10.77, 9.33], [6.96, 11.12, 6.56], [0.33, 4.05, 11.25], [9.84, 1.0, 0.04], [10.09, 10.4, 9.05], [4.53, 9.62, 2.44], [10.44, 2.3, 6.26], [4.85, 7.76, 5.74], [11.34, 6.39, 7.66], [6.59, 3.4, 3.85], [3.67, 1.4, 1.16], [9.45, 7.21, 0.04], [6.59, 4.6, 11.29], [10.6, 5.6, 3.62]], "Ge": [[7.22, 6.79, 3.01], [3.65, 7.24, 0.16], [1.06, 10.55, 0.61], [3.02, 4.5, 8.5], [0.98, 0.86, 3.45], [3.71, 11.46, 5.06], [4.62, 2.25, 9.51], [1.38, 8.06, 4.6], [2.07, 3.84, 3.96], [6.67, 0.28, 10.55], [8.87, 9.65, 2.37], [1.08, 10.95, 6.32], [10.12, 9.53, 5.28], [5.73, 8.82, 9.84], [2.96, 7.46, 8.71]], "O": [[1.9, 2.33, 3.02], [5.06, 10.42, 4.94], [5.61, 3.62, 6.52], [1.42, 4.75, 8.98], [0.57, 0.01, 1.94], [3.2, 1.47, 9.93], [8.06, 0.26, 9.58], [7.75, 6.88, 7.27], [5.5, 10.59, 10.22], [7.46, 10.58, 2.9], [4.96, 8.37, 11.46], [7.04, 9.18, 8.52], [3.62, 3.85, 4.87], [9.89, 2.66, 9.68], [7.47, 3.61, 8.65], [4.36, 5.79, 0.76], [7.18, 0.13, 0.63], [5.67, 1.7, 8.17], [9.33, 9.88, 0.75], [9.03, 5.09, 10.2], [0.51, 7.97, 3.06], [0.86, 0.7, 5.25], [4.85, 3.65, 1.97], [8.41, 1.48, 2.47], [0.14, 6.34, 1.06], [3.11, 3.13, 7.37], [2.58, 5.03, 2.75], [4.44, 4.03, 9.5], [2.95, 8.63, 4.4], [4.33, 1.43, 5.65], [10.32, 3.12, 1.58], [2.58, 7.72, 1.45], [0.45, 11.36, 7.83], [0.39, 8.89, 0.61], [9.38, 7.92, 9.08], [9.57, 10.66, 6.42], [10.83, 1.41, 3.59], [2.82, 10.79, 6.47], [5.66, 7.42, 3.23], [2.69, 3.72, 0.45], [4.38, 8.55, 8.68], [2.73, 11.53, 3.6], [2.78, 10.51, 0.47], [0.37, 9.48, 5.48], [2.68, 6.92, 10.36], [7.6, 5.48, 1.96], [5.8, 1.85, 10.81], [7.7, 2.03, 6.44], [5.78, 0.99, 2.77], [9.76, 7.81, 5.65], [0.32, 11.24, 10.8], [9.23, 3.42, 4.05], [1.62, 8.33, 8.16], [0.62, 3.98, 4.83], [7.31, 8.76, 5.47], [10.08, 9.97, 3.61], [3.57, 6.06, 7.79], [6.84, 7.27, 9.93], [0.9, 6.67, 5.43], [8.55, 7.91, 2.55], [9.82, 4.39, 7.66], [7.81, 6.25, 4.68]], "Si": [[3.58, 4.52, 1.51], [0.93, 7.66, 1.52], [8.13, 7.45, 5.77], [6.74, 2.78, 7.45], [7.85, 7.73, 8.67], [4.13, 2.97, 6.13], [9.13, 3.93, 9.04], [9.76, 2.43, 2.92], [7.16, 0.44, 2.23]]}}, "density": {"method": "The volume that VASP's r²SCAN+rVV10 gave after the learned potential's quench.", "known_error": "It was 4% from the measured density (root mean square) in 45 oxide glasses and dense films.", "g_per_cm3": 4.53}, "thermal_conductivity": {"method": "Calculated by the harmonic theory of Allen and Feldman, in r²SCAN+rVV10 without spin, by our plane-wave PAW DFT code. That relaxed the cell's atoms again at its volume, to 0.003 eV/Å, and found its force constants by perturbation theory, at 500 eV and Γ. They were interpolated to 4×4×4 wavevectors, with the long-ranged forces of the Born charges. A mode's diffusivity sums its couplings to the others by the heat flux, and we gave that sum's delta function a Gaussian's standard deviation of 1 meV, which is four spacings of the lower half of the modes. The modes have Bose–Einstein statistics, and the structure is frozen at every temperature. Anharmonicity, the long free paths of sound waves, any electrons' heat and a film's interfaces are left out.", "known_error": "It usually reads low, and it failed its check on films. For about 55 bulk oxide glasses at room temperature, it gave a median 0.8 of the measured value, and 0.65 to 1.1 for eight in ten. About a quarter of those were measured as diffusivities, which we multiplied by our own heat capacities. For 19 oxide and nitride films the median was 0.8 too, but that range was 0.5 to 1.6, and it predicted the changes between one laboratory's films no better than assuming none. In–Zn and In–Ga–Zn oxides read 0.45 to 0.75, and no oxide of Hf or Zr could be checked. Other temperatures are nearly unchecked, and the cold values can be much lower still, as Si₃N₄'s was at 100 K.", "at_300_k_w_per_m_k": 0.464, "along_x_y_and_z_at_300_k_w_per_m_k": [0.44, 0.464, 0.487], "by_temperature_w_per_m_k": {"100 K": 0.303, "150 K": 0.373, "200 K": 0.415, "250 K": 0.444, "300 K": 0.464, "400 K": 0.49, "500 K": 0.505, "600 K": 0.515}}, "dielectric_response": {"method": "Perturbation theory in r²SCAN+rVV10 by our DFT code, on a shifted 2×2×2 mesh, with the ions' part from the harmonic modes at Γ. One soft mode can dominate that part in a cell.", "known_error": "These weren't themselves checked against measurements. In 356 oxide cells both constants were a median 2% above those of a method in VASP, whose static constant erred by about 25% against measured oxides. That one was 1.6 to 1.8 times too high for five of nine films with much La or Zr, and only 0.4 to 0.6 of the four highest measured constants, those of Nb₂O₅, SrTa₂O₆, LaLuO₃ and a bismuth borate.", "electronic_dielectric_constant": 2.99, "static_dielectric_constant": 9.75, "mean_born_charges_e": {"Ba": 2.69, "Ge": 3.23, "O": -1.84, "Si": 3.12}}, "run_times": ["r²SCAN+rVV10 relaxation, perturbation theory with a field and Allen–Feldman sums in our DFT code (100 atoms): 599 s on 16 vCPUs (AMD EPYC)."]}